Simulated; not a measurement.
{"formula": "NbRu2Au", "space_group": "P4/mmm", "property": "Mössbauer parameters", "of": {"nucleus": "99Ru"}, "method": {"name": "r²SCAN", "program": "dft", "known_error": "In our tests its isomer shifts missed 11 measured ones by 0.06 mm/s on average, of a range of 1.9."}, "notes": ["The parameters are for atoms at rest. Velocities are for the γ ray of 89.4 keV. The coupling is eQVzz, for the excited level's tabulated quadrupole moment Q of +231 mb (Stone, IAEA, INDC(NDS)-0833, 2021).", "The isomer shift is against Ru metal, from the density at the nucleus by a straight line that is fitted to the measured shifts of 11 sites. Four of those are complex ions, which we calculated in salts of our own choice. We haven't compared this nucleus's calculated couplings with measured ones.", "Spin–orbit coupling is left out, which can move the gradients at and beside Au. In our tests it moved some heavy elements' by next to nothing, and Bi's in Bi₂Se₃ by over half."], "values": {"sites": {"Ru": {"isomer_shift_mm_per_s": -0.2, "quadrupole_coupling_mm_per_s": 0.26, "Vzz_1e21_V_per_m2": 3.35, "asymmetry": 0.37, "Vzz_axis": "along c"}}}, "structure": {"cell": {"a": 4.018, "c": 3.757}, "sites": [["Nb", "1a", 0, 0, 0], ["Ru", "2e", 0, 0.5, 0.5], ["Au", "1c", 0.5, 0.5, 0]], "relaxed_in": "r²SCAN", "starting_structure": "a calculated one from the Alexandria database"}, "ground_state": {"method": "r²SCAN", "program": "dft", "energy_above_hull_meV_per_atom": 53, "magnetic_order": "none"}, "notes_on_the_results": {"notes": ["By Löwdin's projections, Ru's d orbitals hold 7.35 electrons, and dxy + dx²−y² − (dxz + dyz)/2 − dz² is −0.04, with z along the axis of Vzz. These counts move charge from anions to cations, so they compare only between sites with like neighbours, and to about 0.03 electron. A positive imbalance makes Vzz more positive, but uneven p orbitals, which aren't counted, often outweigh it."]}, "run_times": {"this_property": ["r²SCAN single point with electric field gradients (4 atoms, 16,000 k-points): 15 s on 16 vCPUs (AMD EPYC).", "r²SCAN single point with electric field gradients (4 atoms, 6,000 k-points): 21 s on 4 vCPUs (AMD EPYC).", "r²SCAN single point (4 atoms, 3,528 k-points): 21 s on 4 vCPUs (AMD EPYC).", "Together these used 6.8 vCPU-minutes."]}}